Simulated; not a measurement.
{"formula": "BaAu2Bi2", "space_group": "I4/mmm", "property": "Mössbauer parameters", "of": {"nucleus": "197Au"}, "method": {"name": "r²SCAN+rVV10", "program": "dft", "known_error": "Those of linear gold(I) were 11 to 38% too small, and those of square-planar gold(III) up to 1.9 mm/s off, most of all where the measured one is near zero."}, "notes": ["Spin–orbit coupling is left out, which can move the gradients at and beside Au and Bi. In our tests it moved some heavy elements' by next to nothing, and Bi's in Bi₂Se₃ by over half.", "The line was fitted to shifts from −1.47 to +2.45 mm/s, so one outside that range may be further off."], "values": {"sites": {"Au": {"isomer_shift_mm_per_s": null, "quadrupole_splitting_mm_per_s": -2.59, "Vzz_1e21_V_per_m2": -24.5, "asymmetry": 0, "Vzz_axis": "along c (towards a neighbouring Au)"}}}, "structure": {"cell": {"a": 4.723, "c": 12.77}, "sites": [["Ba", "2a", 0, 0, 0], ["Au", "4e", 0, 0, 0.3962], ["Bi", "4d", 0, 0.5, 0.25]], "relaxed_in": "r²SCAN+rVV10", "starting_structure": "a calculated one from the Alexandria database"}, "ground_state": {"method": "r²SCAN+rVV10", "program": "dft", "energy_above_hull_meV_per_atom": 34, "magnetic_order": "none"}, "notes_on_the_results": {"notes": ["The parameters are for atoms at rest. Velocities are for the γ ray of 77.3 keV. The splitting has the sign of eQVzz, for the ground level's tabulated quadrupole moment Q of +547 mb (Stone, IAEA, INDC(NDS)-0833, 2021).", "At Au the isomer shift comes out as +3.20 mm/s.", "By Löwdin's projections in the DFT code, Au's d orbitals hold 9.70 electrons, and dxy + dx²−y² − (dxz + dyz)/2 − dz² is 0.00, with z along the axis of Vzz. These counts move charge from anions to cations, so they compare only between sites with like neighbours, and to about 0.03 electron. A positive imbalance makes Vzz more positive, but uneven p orbitals, which aren't counted, often outweigh it.", "The isomer shift is against a source in Pt, from the density at the nucleus by a straight line that is fitted to the measured shifts of 12 sites. It misses those by nearly a fifth of their range, so the shift isn't given as a value.", "The remaining notes are on the crystal's structure and ground state.", "The crystal lies 34 meV per atom above another structure of this formula, one built by analogy in space group P2_1/m."]}, "run_times": {"this_property": ["r²SCAN+rVV10 single point with electric field gradients (5 atoms, 3,087 k-points): 51 s on 4 vCPUs (Intel Xeon).", "r²SCAN+rVV10 single point with electric field gradients on a coarser k-mesh as a check (5 atoms, 1,600 k-points): 39 s on 4 vCPUs (Intel Xeon).", "r²SCAN+rVV10 single point (5 atoms, 800 k-points): 41 s on 4 vCPUs (Intel Xeon).", "Together these used 8.7 vCPU-minutes."]}}